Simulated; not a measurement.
{"formula": "Ca3In2Br8", "space_group": "C2/m", "property": "refractive index and optical absorption", "method": {"name": "r²SCAN+rVV10 by independent particles, moved to HSE06's gap, without excitons, local fields, phonons or spin–orbit coupling", "program": "dft", "known_error": "In our tests on 54 crystals with direct gaps over 1.2 eV, it missed the refractive index measured below the gap by 3% on average, while Abbe numbers were about a quarter too high, and absorption near the edge was often only half the measured."}, "notes": ["The onsets rest on HSE06's gap, which is too narrow in such halides, and leave out excitons, which lower a real edge and so take back part of that error. In our tests on five, that gap lay from 1.5 eV under the measured edge of absorption to 0.3 above it.", "Coordinates of k are in the reciprocal axes of the conventional cell.", "The remaining notes are on the crystal's structure and ground state.", "The gap of a halide in r²SCAN+rVV10 is typically 25 to 35% too narrow, by our tests."], "caution": "Some of these results are doubtful; see the notes after them.", "structure": {"cell": {"a": 15.843, "b": 8.438, "c": 7.337, "beta": 108.14}, "sites": [["Ca", "2a", 0, 0, 0], ["Ca", "4h", 0, 0.258, 0.5], ["In", "4i", 0.2697, 0, 0.839], ["Br", "4i", 0.1044, 0, 0.4034], ["Br", "4i", 0.3843, 0, 0.5523], ["Br", "8j", 0.1065, 0.2374, 0.898]], "relaxed_in": "r²SCAN+rVV10", "starting_structure": "a calculated one from the Alexandria database"}, "values": {"refractive_index_at_long_wavelengths": 1.88, "electronic_permittivity": 3.54, "refractive_index_at_589_nm": 1.95, "refractive_index_at_589_nm_by_polarisation": {"along b": 1.93, "at 3° from c": 1.93, "nearly perpendicular to the bc plane": 1.97}, "birefringence_at_long_wavelengths": 0.034, "birefringence_at_589_nm": 0.041, "abbe_number": 18, "onset_of_direct_absorption_at_1_per_μm_eV": 4.29, "onset_above_band_gap_eV": 0.06, "onset_of_direct_absorption_at_10_per_μm_eV": 4.45, "direct_absorption_at_589_nm_per_μm": 0, "efficiency_of_an_ideal_solar_cell_0.5_μm_thick_by_direct_absorption_percent": 0.0}, "ground_state": {"method": "r²SCAN+rVV10", "program": "dft", "energy_above_hull_meV_per_atom": 40, "magnetic_order": "none"}, "notes_on_the_results": {"notes": ["Every transition is moved up by 0.45 eV, which makes the least direct gap 4.24 eV, as in HSE06. That is also its band gap, to within 0.02 eV.", "The transition across r²SCAN+rVV10's least direct gap, at the zone-boundary point k = (1, 0, 0), is allowed: its Kane energy 2|p|²/m is 2.44 eV, as a mean over polarisations.", "Some polarisation reaches 1 per μm at 4.25 eV, and at 4.39 eV all of them do, a spread of 0.14 eV. The first polarisation lies at 34° from a and the last at 26° from c, 79° apart.", "Up to 11 eV, the mean ε₂, smoothed by 0.1 eV, has peaks of 4.6 at 4.8 eV, 5.7 at 6.9 eV and 3.6 at 8.5 eV.", "Spin–orbit coupling, which is left out, narrows the band gap by 0.06 eV, and may move the onsets by as much."]}, "run_times": {"this_property": ["HSE06 single point with band energies (13 atoms, 16 k-points, bands at 7 k-points): 28 s on 16 vCPUs (Intel Xeon).", "r²SCAN+rVV10 single point with independent-particle optics (13 atoms, 48 k-points, 24-point k-mesh for the optics, 151 bands, k·p interpolation between the k-points): 56 s on 4 vCPUs (AMD EPYC).", "r²SCAN+rVV10 single point with independent-particle optics (13 atoms, 48 k-points, 1 k-point for the optics, 52 empty bands): 32 s on 4 vCPUs (AMD EPYC).", "Together these used 13 vCPU-minutes."]}}